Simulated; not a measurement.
{"formula": "CdZn4S5", "space_group": "P3m1", "property": "surface energy and band edges", "of": {"face": "(1 0 -1 0)", "terminations": ["Cd2Zn3S5, with Zn5S5 at 1.11 Å beneath it as cut", "Zn5S5, with Cd2Zn3S5 at 1.12 Å beneath it as cut"]}, "method": {"name": "r²SCAN on a slab, with HSE06 for the band edges that are marked so", "program": "dft", "known_error": "In our tests on ten faces, ionisation energies were on average 0.4 eV off in HSE06 and 0.8 in r²SCAN, and up to 1.1 and 1.7 too low (MgO), and seven faces' affinities 0.3 and 0.4 eV off on average, and up to 0.9 and 1.2; the surface energy is untested."}, "notes": ["The cut breaks 6.5 Zn–S (2.35 to 2.36 Å) and 1.6 Cd–S (2.48 Å) bonds per nm², for the two new faces together.", "The slab's two sides differ, so its energy and stress are their means, and any pair of numbers is in the order of the terminations.", "The slab is bare and stoichiometric. A learned potential (PET-OMat) chose its cut and starting positions, from which r²SCAN relaxed it, with its middle held. A reconstruction may have been missed.", "The remaining notes are on the crystal's structure and ground state.", "The gap in r²SCAN is typically 20 to 30% too narrow, by our tests."], "structure": {"cell": {"a": 3.864, "c": 31.972}, "sites": [["Cd", "1a", 0, 0, 0], ["Cd", "1a", 0, 0, 0.2094], ["Zn", "1a", 0, 0, 0.4092], ["Zn", "1a", 0, 0, 0.6029], ["Zn", "1a", 0, 0, 0.7966], ["Zn", "1b", "1/3", "2/3", 0.1027], ["Zn", "1b", "1/3", "2/3", 0.3123], ["Zn", "1b", "1/3", "2/3", 0.506], ["Zn", "1b", "1/3", "2/3", 0.6998], ["Zn", "1b", "1/3", "2/3", 0.8932], ["S", "1a", 0, 0, 0.0791], ["S", "1a", 0, 0, 0.2885], ["S", "1a", 0, 0, 0.4822], ["S", "1a", 0, 0, 0.676], ["S", "1a", 0, 0, 0.8697], ["S", "1b", "1/3", "2/3", 0.1754], ["S", "1b", "1/3", "2/3", 0.3854], ["S", "1b", "1/3", "2/3", 0.5791], ["S", "1b", "1/3", "2/3", 0.7728], ["S", "1b", "1/3", "2/3", 0.9659]], "relaxed_in": "r²SCAN", "starting_structure": "a calculated one from the Materials Project", "slab": {"atoms": 120, "thickness_A": 20.1, "surface_cell": {"a": 3.86, "b": 31.97, "gamma": 90.0}}}, "values": {"mean_surface_energy_J_per_m2": 0.42, "ionisation_energy_eV": [5.84, 6.12], "electron_affinity_eV": [3.87, 4.15], "ionisation_energy_hse06_eV": [6.23, 6.51], "electron_affinity_hse06_eV": [3.66, 3.94], "mean_tensile_surface_stress_averaged_over_directions_N_per_m": 0.3, "outer_atoms_move_out_from_slab_middle_A": [{"Cd": -0.19, "Zn": -0.64, "S": {"least": -0.01, "greatest": 0.17}}, {"Zn": {"least": -0.65, "greatest": -0.42}, "S": {"least": -0.03, "greatest": 0.6}}]}, "ground_state": {"method": "r²SCAN", "program": "dft", "energy_above_hull_meV_per_atom": 23, "magnetic_order": "none"}, "run_times": {"this_property": ["The learned potential PET-OMat, first guess at the structure, which DFT may not use (20 atoms): 10 s on 4 vCPUs (Intel Xeon).", "The learned potential PET-OMat, screening and relaxations of candidate slabs, 4 runs (at most 128 atoms): from 66 s (1 face) to 3.1 min (15 faces) on 16 vCPUs, summing to 9.2 min.", "r²SCAN relaxation in a fixed cell (120 atoms, 3 k-points, cell with vacuum, 4 steps): 98 s on 16 vCPUs (AMD EPYC).", "r²SCAN single point (120 atoms, 3 k-points, cell with vacuum): 5 s on one H100 GPU.", "r²SCAN single point, 2 runs (20 atoms): 28 s (48 k-points) and 36 s (39 k-points) on 4 vCPUs.", "r²SCAN single point (20 atoms, 560 k-points): 68 s on 16 vCPUs (AMD EPYC).", "r²SCAN relaxation in a fixed cell, 6 runs (cell with vacuum): from 76 s (80 atoms, 5 k-points, 5 steps) to 11 min (120 atoms, 20 k-points, 5 steps) on 16 vCPUs (AMD EPYC), summing to 21 min.", "r²SCAN single point, 14 runs: from 30 s (80 atoms, 4 k-points, cell with vacuum) to 11 min (120 atoms, 28 k-points, cell with vacuum) on 16 vCPUs (AMD EPYC), summing to 43 min.", "r²SCAN single point, 2 runs (20 atoms, 48 k-points): 34 s each on 4 vCPUs (AMD EPYC).", "r²SCAN single point with band energies, 3 runs (cell with vacuum): from 4.5 min (120 atoms, 6 k-points, bands at 15 k-points) to 21 min (120 atoms, 28 k-points, bands at 14 k-points) on 16 vCPUs (AMD EPYC), summing to 32 min.", "r²SCAN single point with band energies, 2 runs (20 atoms, bands at 1 k-point): 13 s (36 k-points) and 13 s (27 k-points) on 4 vCPUs (AMD EPYC).", "HSE06 single point (20 atoms, 36 k-points): 25 s on 16 vCPUs (AMD EPYC).", "HSE06 single point, 3 runs (cell with vacuum): from 5.1 min (120 atoms, 2 k-points) to 13 min (80 atoms, 6 k-points) on 16 vCPUs (AMD EPYC), summing to 24 min.", "Together these used 35 vCPU-hours and 5 s of an H100.", "These runs were for 4 cuts of its faces together."]}}